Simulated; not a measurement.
{"formula": "HoIn3", "space_group": "Pm-3m", "property": "Raman spectrum", "method": {"name": "harmonic modes at Γ, from force constants by perturbation theory in r²SCAN", "program": "Our DFT code, with our own scripts for the modes and their symmetries", "known_error": "In our tests on 8 metals, half of 23 measured Raman lines were met within 2.1%, but three were 13 to 15% off."}, "notes": ["The k-points can move a metal's low modes far: in our tests a denser mesh raised one by half in one metal, and made a large imaginary one real in another.", "Our tests of these vibrations against measurement had no crystal with a partly filled 4f shell in the core.", "The remaining notes are on the crystal's structure and ground state.", "Ho is calculated as trivalent, with its 4f electrons held in the core, so their moment and levels are left out. Its PAW file is pslibrary's, regenerated with an added f projector that was set by agreement with VASP."], "caution": "The crystal's structure or ground state is in some doubt; see the notes after the results.", "structure": {"cell": {"a": 4.589}, "sites": [["Ho", "1a", 0, 0, 0], ["In", "3c", 0, 0.5, 0.5]], "relaxed_in": "r²SCAN", "starting_structure": "a measured one from the Crystallography Open Database"}, "values": {"lines_allowed_by_symmetry": 0, "strongest_line_cm-1": null, "strongest_line_percent_of_area": null, "strongest_line_efficiency_1e-9_per_cm_per_sr": 0, "total_efficiency_1e-9_per_cm_per_sr": 0, "lines": [], "optical_modes_by_where_symmetry_allows_them": {"infrared": "2T1u", "neither Raman nor infrared": "T2u"}}, "ground_state": {"method": "r²SCAN", "program": "our DFT code", "energy_above_hull_meV_per_atom": 0, "magnetic_order_without_4f_moments": "none"}, "notes_on_the_results": {"notes": ["There is no first-order Raman line. Weaker scattering by pairs of phonons isn't calculated.", "A separate calculation of its harmonic spectrum, by frozen waves, found no imaginary mode at its own wavevectors.", "The remaining notes are on the crystal's structure and ground state.", "Learned potentials relaxed some other structures of this formula and put them higher, and DFT didn't calculate them, so one may still be lower."]}, "run_times": {"this_property": ["Our DFT code, r²SCAN DFPT Γ-point phonons with their ground state (4 atoms, 2,000 k-points): 3.4 min on 16 vCPUs (Intel Xeon)."]}}